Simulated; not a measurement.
{"formula": "Ca3LaSn2", "space_group": "Pmc2_1", "property": "orbital make-up of the electronic states", "method": {"name": "r²SCAN, with Löwdin's projections of the states", "program": "our DFT code", "known_error": "In our tests on 61 crystals, our DFT code and VASP agreed within 0.05 eV on a centre and 1 point on a share nine times in ten, but another choice of orbitals often changes a share by 10 to 60% of itself, and typically moves a centre by 0.1 eV, or by 0.3 for an early metal's d and 0.7 for a metal's p."}, "notes": ["Our DFT code projects the states on free atoms' orbitals, made orthogonal by Löwdin's method, and our own script averages over energy, so counts and shares are approximate.", "A shell's centre is the mean energy of the middle 80% of its filled states, over all its element's atoms, and its marks are the means around their 10% and 90% points. Its count includes its share of the bonds, so a formally empty shell has one too.", "Energies are from the Fermi level, and states are counted down to −12 eV, or −17 for La 5d, Sn 5s and Sn 5p. A shell may have gaps between its marks, so its centre is a mean and needn't be a level. Weight in a distant band can pull a mark far out, and the centre too.", "Densities of states are of both spins, and are converged to about 5%, except beside narrow peaks and in dips. Those at the Fermi level are averaged over about 0.1 eV, so beside a steep edge they take in its tail.", "The rest of the states lies in shells that aren't named, such as most elements' outer s, or in no orbital, as between the atoms. Most metals' empty p shells aren't projected on, so their neighbours' counts and shares take in part of that weight.", "The empty d shell of Ca is projected on for the shares, and not for the counts.", "The d shells of Ca and La are wide enough to take in part of the neighbours' states, so their weight in the filled states and at the Fermi level can be too high.", "The f shell of La is empty in the free atom, so its count is mixed in from other states, and its weight in the filled states and at the Fermi level depends much on the projection.", "These states are calculated without spin–orbit coupling, which would split Sn 5p.", "The remaining notes are on the crystal's structure and ground state.", "r²SCAN can give a metal moments that are too large, or that the real one lacks, and can choose the wrong order."], "caution": "The crystal's structure or ground state is in some doubt; see the notes after the results.", "values": {"filled_shells": {"La 5d": {"electrons_per_atom": 2.2, "centre_eV": -1.59, "lower_mark_eV": -5.0, "upper_mark_eV": -0.2}, "La 4f": {"electrons_per_atom": 0.1, "centre_eV": -1.19, "lower_mark_eV": -3.1, "upper_mark_eV": -0.2}, "Sn 5s": {"electrons_per_atom": 1.6, "centre_eV": -7.14, "lower_mark_eV": -7.5, "upper_mark_eV": -5.9}, "Sn 5p": {"electrons_per_atom": 4.0, "centre_eV": -1.69, "lower_mark_eV": -2.9, "upper_mark_eV": -0.9}}, "states_at_the_fermi_level_per_eV_per_atom": 0.43, "mean_states_per_eV_per_atom_in_ranges_from_the_fermi_level": {"−1.5 to 0 eV": 0.64, "−0.3 to 0 eV": 0.44, "0 to 0.3 eV": 0.48, "0 to 1.5 eV": 1.11}, "shares_at_the_fermi_level_percent": {"Ca 3d": 36, "La 5d": 33, "Sn 5p": 13, "La 4f": 3, "Sn 5s": 1, "the rest": 14}, "states_at_the_fermi_level_per_eV_per_atom_of_its_element": {"Ca 3d": 0.31, "La 5d": 0.86, "La 4f": 0.071, "Sn 5s": 0.008, "Sn 5p": 0.16}}, "structure": {"cell": {"a": 4.925, "b": 9.94, "c": 8.02}, "sites": [["Ca", "2a", 0, 0.0731, 0], ["Ca", "2a", 0, 0.3103, 0.3912], ["Ca", "2b", 0.5, 0.183, 0.6793], ["La", "2b", 0.5, 0.4264, 0.0801], ["Sn", "2a", 0, 0.374, 0.7916], ["Sn", "2b", 0.5, 0.1273, 0.2753]], "relaxed_in": "r²SCAN", "starting_structure": "a calculated one from the Alexandria database"}, "ground_state": {"method": "r²SCAN", "program": "our DFT code", "energy_above_hull_meV_per_atom": 27, "magnetic_order": "ferromagnetic"}, "notes_on_the_results": {"notes": ["Within 1.5 eV of the Fermi level the density of states, per eV and atom and averaged over about 0.1 eV, is highest (3.14) at the upper end of that range. Within 1.5 eV of the Fermi level it is lowest (0.041) at −0.55 eV.", "The remaining notes are on the crystal's structure and ground state.", "The crystal's relaxation moved far from the starting structure."]}, "run_times": {"this_property": ["Our DFT code, r²SCAN single point with density of states, 2 runs (12 atoms, 140 k-points, 728-point k-mesh for the density of states, spin-polarised): 3.3 to 3.5 min each on 16 vCPUs (AMD EPYC).", "Of these, the runs added for the analysis of the shells (methods run: r²SCAN) used 56 vCPU-minutes.", "Of these, the runs added for the analysis of the Fermi level (methods run: r²SCAN) used 53 vCPU-minutes.", "A calculation may also rest on runs that weren't added for it."]}}